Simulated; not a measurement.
{"formula": "Fe2AlGe", "space_group": "P4/mmm", "property": "orbital make-up of the electronic states", "method": {"name": "r²SCAN, with Löwdin's projections of the states", "program": "our DFT code", "known_error": "In our tests on 61 crystals, our DFT code and VASP agreed within 0.05 eV on a centre and 1 point on a share nine times in ten, but another choice of orbitals often changes a share by 10 to 60% of itself, and typically moves a centre by 0.1 eV, or by 0.3 for an early metal's d and 0.7 for a metal's p."}, "notes": ["Our DFT code projects the states on free atoms' orbitals, made orthogonal by Löwdin's method, and our own script averages over energy, so counts and shares are approximate.", "A shell's centre is the mean energy of the middle 80% of its filled states, over all its element's atoms, and its marks are the means around their 10% and 90% points. Its count includes its share of the bonds, so a formally empty shell has one too.", "Energies are from the Fermi level, and states are counted down to −12 eV, or −17 for Al 3p, Ge 4s and Ge 4p. A shell may have gaps between its marks, so its centre is a mean and needn't be a level. Weight in a distant band can pull a mark far out, and the centre too.", "Densities of states are of both spins, and are converged to about 5%, except beside narrow peaks and in dips. Those at the Fermi level are averaged over about 0.1 eV, so beside a steep edge they take in its tail.", "The rest of the states lies in shells that aren't named, such as most elements' outer s, or in no orbital, as between the atoms. Most metals' empty p shells aren't projected on, so their neighbours' counts and shares take in part of that weight.", "The remaining notes are on the crystal's structure and ground state.", "r²SCAN puts the magnetic metals Cr, Fe and Co too low in energy beside many of their compounds, so one that has been made can seem unstable, most of all where that element is among its competing phases.", "r²SCAN can give a metal moments that are too large, or that the real one lacks, and can choose the wrong order."], "caution": "The crystal's structure or ground state is in some doubt; see the notes after the results.", "values": {"filled_shells": {"Fe 3d": {"electrons_per_atom": 7.0, "centre_eV": -2.12, "lower_mark_eV": -4.5, "upper_mark_eV": -0.5}, "Al 3p": {"electrons_per_atom": 2.3, "centre_eV": -4.28, "lower_mark_eV": -8.7, "upper_mark_eV": -1.3}, "Ge 4s": {"electrons_per_atom": 1.3, "centre_eV": -9.91, "lower_mark_eV": -12.6, "upper_mark_eV": -4.5}, "Ge 4p": {"electrons_per_atom": 2.9, "centre_eV": -4.87, "lower_mark_eV": -9.0, "upper_mark_eV": -1.5}}, "states_at_the_fermi_level_per_eV_per_atom": 0.65, "mean_states_per_eV_per_atom_in_ranges_from_the_fermi_level": {"−1.5 to 0 eV": 0.94, "−0.3 to 0 eV": 0.89, "0 to 0.3 eV": 0.58, "0 to 1.5 eV": 0.53}, "shares_at_the_fermi_level_percent": {"Fe 3d": 83, "Ge 4p": 5, "Al 3p": 5, "the rest": 7}, "states_at_the_fermi_level_per_eV_per_atom_of_its_element": {"Fe 3d": 1.07, "Al 3p": 0.12, "Ge 4s": 0.007, "Ge 4p": 0.13}}, "structure": {"cell": {"a": 2.906, "c": 5.817}, "sites": [["Fe", "2g", 0, 0, 0.2598], ["Al", "1c", 0.5, 0.5, 0], ["Ge", "1d", 0.5, 0.5, 0.5]], "relaxed_in": "r²SCAN", "starting_structure": "a calculated one from the Alexandria database"}, "ground_state": {"method": "r²SCAN", "program": "our DFT code", "energy_above_hull_meV_per_atom": 191, "magnetic_order": "antiferromagnetic"}, "notes_on_the_results": {"notes": ["Within 1.5 eV of the Fermi level the density of states, per eV and atom and averaged over about 0.1 eV, is highest (1.41) at the lower end of that range. Within 1.5 eV of the Fermi level it is lowest (0.34) at +0.50 eV.", "The remaining notes are on the crystal's structure and ground state.", "In its magnetic order, a distortion strains the crystal by up to 1.3%, which is averaged out in the structure that is given."]}, "run_times": {"this_property": ["Our DFT code, r²SCAN single point with density of states (8 atoms, 432 k-points, 3,168-point k-mesh for the density of states, spin-polarised): 54 s on 16 vCPUs (AMD EPYC)."]}}